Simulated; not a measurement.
{"formula": "SrNiO3", "space_group": "Pm-3m", "property": "magnetic ground state among collinear orders", "method": {"name": "r²SCAN+U (U = 2.4 eV on Ni)", "program": "dft", "known_error": "On oxides and halides with a U in our tests, it told rightly whether a magnet has a net moment or is an antiferromagnet in 158 of 184, missed measured ordered moments by 0.3 μB on average, and gave an order to 10 of 11 that really have none. Its competing phases and elements may have used any of our builds. Put on one zero, their energies agreed within 0.13 meV per atom in nine of ten, but about one magnetic run in fifty ended in another state."}, "notes": ["The moments are spins alone, and a site's is that within a sphere whose radius is about 0.4 of its atom's shortest bond.", "The polarisation is averaged over about 0.1 eV."], "caution": "Some of these results are doubtful; see the notes after them.", "values": {"magnetic_order": "ferrimagnetic", "kind_of_order_is_decided_in_this_method": true, "net_moment_μB_per_formula_unit": 0.0, "site_moments_μB": {"Ni": 1.08, "O": -0.36}, "spin_polarisation_at_fermi_level_percent": 100, "whole_band_gap_of_the_insulating_spin_eV": 2.03, "list_of_orders": [{"order": "parallel spins on Ni", "energy_meV_per_magnetic_atom": 0}, {"order": "spins opposed in 1/6 of the Ni–Ni pairs at 3.83 Å and 1/3 at 5.42 Å", "energy_meV_per_magnetic_atom": 121}, {"order": "spins opposed in 1/3 of the Ni–Ni pairs at 3.83 Å and 2/3 at 5.42 Å", "energy_meV_per_magnetic_atom": 177}, {"order": "spins opposed in 1/3 of the Ni–Ni pairs at 3.83 Å and half at 5.42 Å", "energy_meV_per_magnetic_atom": 222}]}, "structure": {"cell": {"a": 3.833}, "sites": [["Sr", "1a", 0, 0, 0], ["Ni", "1b", 0.5, 0.5, 0.5], ["O", "3c", 0, 0.5, 0.5]], "relaxed_in": "r²SCAN+U (U = 2.4 eV on Ni)", "starting_structure": "a calculated one from the Materials Project"}, "ground_state": {"method": "r²SCAN+U", "program": "dft", "energy_above_hull_meV_per_atom": 147}, "notes_on_the_results": {"notes": ["By their coarse meshes of k-points, the list's energies can be several meV off.", "The crystal's relaxation began in space group Pnma with 20 atoms in the primitive cell, and ended within 0.03 Å of the higher symmetry of space group Pm-3m.", "The crystal lies 147 meV per atom above another structure of this formula, one from our own calculations in space group Pnma.", "The pairs that O bridges at over 140° are Ni–O–Ni at 3.83 Å (180°). The sites' moments are cancelled by an opposed spin that is spread over the other atoms and between them.", "This is the lowest state found from 13 collinear starts. The list's distances and energies, per Ni, are from rougher runs with fewer k-points, on the structure relaxed from parallel spins. With the two compared states relaxed and with the full k-points, the best other state of short period whose large spins aren't parallel (spins opposed in 1/3 of the pairs at 3.83 Å and 2/3 at 5.42 Å) lies 161 meV per Ni higher. An order that turns over less often, as with two layers up and two down, or unevenly, as with one spin in four, lies closer to parallel spins, at +112 meV per Ni with the full k-points, but isn't counted as the best other state. The list leaves out further states, from +185 up.", "The electrons with a U may settle in several states, and this is the lowest that a search found in this cell.", "It is a half-metal, with its gap in the spin of the negative moments.", "The crystal comes out as a metal with its U, which suits insulators: a U favours moments, and an order of charges or orbitals that would open a gap can be missed."]}}